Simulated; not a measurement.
{"formula": "Ti6IrC4", "space_group": "Cmcm", "property": "Bader charges", "method": {"name": "r²SCAN, with Bader's analysis of the density", "program": "our DFT code", "known_error": "In our tests on over 100 crystals, our DFT code's and VASP's mean charges of an element differed by 0.01 e in the median, and by about 0.3 e at most, in perchlorates, where our DFT code's match a calculation with all the electrons."}, "notes": ["Sites are numbered by element in the order of the structure's list, and are given only where an element's atoms differ by 0.05 e or more.", "A Bader charge is not an oxidation state: in a salt it's usually smaller, and in an alloy it also counts how the atoms share the space.", "Our own script averages the atoms' charges, and gives any maximum of the density on a bond between two like atoms of a non-metal or metalloid to those atoms.", "Electrons between the atoms, as in an electride, count as an atom's unless the density has a maximum there.", "The values leave out spin–orbit coupling."], "values": {"mean_charges_e": {"Ti": 1.63, "Ir": -2.13, "C": -1.92}, "charges_of_unlike_sites_e": {"Ti1": 1.75, "Ti2": 1.38, "Ti3": 1.74, "Ti4": 1.59, "C1": -1.94, "C2": -1.89}, "mean_basin_volumes_Å3": {"Ti": 8.9, "Ir": 25.4, "C": 13.1}}, "structure": {"cell": {"a": 3.074, "b": 10.354, "c": 16.464}, "sites": [["Ti", "4a", 0, 0, 0], ["Ti", "4c", 0, 0.1515, 0.25], ["Ti", "8f", 0, 0.2761, 0.5776], ["Ti", "8f", 0, 0.4593, 0.1482], ["Ir", "4c", 0, 0.8391, 0.25], ["C", "8f", 0, 0.0917, 0.121], ["C", "8f", 0, 0.3613, 0.039]], "relaxed_in": "r²SCAN", "starting_structure": "a calculated one from the Alexandria database"}, "ground_state": {"method": "r²SCAN", "program": "our DFT code", "energy_above_hull_meV_per_atom": 36, "magnetic_order": "none"}, "run_times": {"this_property": ["Our DFT code, r²SCAN single point with Bader charges (22 atoms, 441 k-points): 40 s on 16 vCPUs (Intel Xeon)."]}}